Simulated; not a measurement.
{"material": "amorphous Be₀.₉La₀.₁O₁.₀₅ on GaN", "family": "amorphous insulators on GaN and silicon carbide", "design": {"channel": "GaN", "host": "Be", "guest": "La", "share": 0.1, "nitrogen": 0}, "what": "one periodic stack of amorphous Be₀.₉La₀.₁O₁.₀₅ and GaN(0001), with two interfaces", "formula": "Be68Ga120La8H18N120O89", "method": "Quenched from the melt with the learned potential PET-MAD, and partly relaxed in r²SCAN with the channel's inner planes held. The barriers use this stack's line-up, HSE06 edges for the channel, and dielectric-dependent PBE0 edges for the vibrating glass. The channel is two mirrored halves, whose backs are capped with hydrogen and face each other across a gap.", "check_against_measurements": {"summary": "Barriers for holes were compared with 18 photoemission values from three groups, mostly of simple oxides on GaN. A change of insulator within one group's values was 0.63 eV off, against 1.03 eV for predicting no change, but among the metal oxides alone it was hardly better than predicting no change. Barriers for electrons failed the same check (1.6 eV off, no better than no change), and oxynitrides, the interface's own dipole and the other properties are unchecked.", "properties": {"barrier for holes": {"bar": "missed, with an error in a change of 0.63 eV, where 0.5 was allowed and predicting no change gives 1.03", "least_change_taken_as_resolved": "0.65 eV"}}, "failed": {"barrier for electrons": "an error in a change of 1.63 eV, against a bar of 0.50 and 1.60 for predicting no change"}}, "known_limit": "Against 12 measured cases on GaN and SiC, ten of this method's conduction edges were within about 0.8 eV, as often high as low. MgO's was about 3 eV too low, and that of an oxide of Al and Ti 1.5 eV too high. So a change in the barrier for electrons between insulators was no better than predicting none.", "caveats": ["By our own rule, a cell is partly crystallised if its cations' strongest Bragg peak is over half a perfect crystal's. Glassy ones have 0.15 to 0.4 of it, and some lie between.", "The hybrid's gaps of these glasses can miss those of real films by about 2 eV either way. Silica's is 9.9 eV against a measured 8.9 (Afanas'ev and Stesmans, 2000), and MgO's barriers on GaN are 2.3 eV for holes and 0.1 for electrons, against a measured 1.2 and 2.8 (Supardan and colleagues, 2019)."], "quench_ps": 14.7, "partly_crystallised": false, "strongest_bragg_peak_of_the_cations": 0.161, "barriers_ev": {"electrons": 2.311, "holes": 2.042}, "r2scan_gap_at_one_k_point_ev": 2.111, "largest_force_left_ev_angstrom": 0.042, "structure_from_learned_potential": {"lattice_angstrom": [[9.567, 5.524, 0.0], [-9.567, 5.524, 0.0], [0.0, 0.0, 45.679]], "sites_fractional": [["Ga", 0.9945, 0.5095, 0.6169], ["Ga", 0.1645, 0.8373, 0.615], ["Ga", 0.9991, 0.0006, 0.6118], ["Ga", 0.1567, 0.3359, 0.6166], ["Ga", 0.3396, 0.6627, 0.6156], ["Ga", 0.3259, 0.1656, 0.6144], ["Ga", 0.5022, 0.4984, 0.6128], ["Ga", 0.6642, 0.8355, 0.6116], ["Ga", 0.4934, 0.9938, 0.6142], ["Ga", 0.6639, 0.3273, 0.6143], ["Ga", 0.8326, 0.6727, 0.6154], ["Ga", 0.8281, 0.1638, 0.6132], ["N", 0.1708, 0.6689, 0.6029], ["N", 0.3304, 0.0008, 0.6003], ["N", 0.1627, 0.1728, 0.6003], ["N", 0.3291, 0.4927, 0.6009], ["N", 0.495, 0.8309, 0.5986], ["N", 0.4969, 0.3282, 0.6004], ["N", 0.6648, 0.6684, 0.5993], ["N", 0.8337, 0.0018, 0.5988], ["N", 0.6606, 0.1589, 0.5998], ["N", 0.8252, 0.5011, 0.6007], ["N", 0.9992, 0.8318, 0.5994], ["N", 0.9916, 0.3386, 0.6013], ["Ga", 0.1677, 0.6669, 0.5588], ["Ga", 0.333, 1.0, 0.5576], ["Ga", 0.1667, 0.1686, 0.5576], ["Ga", 0.3323, 0.4988, 0.5579], ["Ga", 0.4988, 0.8329, 0.5569], ["Ga", 0.4997, 0.3322, 0.5576], ["Ga", 0.6669, 0.6668, 0.5571], ["Ga", 0.8335, 0.0005, 0.5566], ["Ga", 0.6657, 0.1652, 0.5573], ["Ga", 0.8324, 0.5002, 0.558], ["Ga", 0.9998, 0.8323, 0.5571], ["Ga", 0.9992, 0.3347, 0.5582], ["N", 0.0, 0.5, 0.5434], ["N", 0.1667, 0.8333, 0.5434], ["N", 0.0, 0.0, 0.5434], ["N", 0.1667, 0.3333, 0.5434], ["N", 0.3333, 0.6667, 0.5434], ["N", 0.3333, 0.1667, 0.5434], ["N", 0.5, 0.5, 0.5434], ["N", 0.6667, 0.8333, 0.5434], ["N", 0.5, 0.0, 0.5434], ["N", 0.6667, 0.3333, 0.5434], ["N", 0.8333, 0.6667, 0.5434], ["N", 0.8333, 0.1667, 0.5434], ["Ga", 0.0, 0.5, 0.5005], ["Ga", 0.1667, 0.8333, 0.5005], ["Ga", 0.0, 0.0, 0.5005], ["Ga", 0.1667, 0.3333, 0.5005], ["Ga", 0.3333, 0.6667, 0.5005], ["Ga", 0.3333, 0.1667, 0.5005], ["Ga", 0.5, 0.5, 0.5005], ["Ga", 0.6667, 0.8333, 0.5005], ["Ga", 0.5, 0.0, 0.5005], ["Ga", 0.6667, 0.3333, 0.5005], ["Ga", 0.8333, 0.6667, 0.5005], ["Ga", 0.8333, 0.1667, 0.5005], ["N", 0.1667, 0.6667, 0.4865], ["N", 0.3333, 1.0, 0.4865], ["N", 0.1667, 0.1667, 0.4865], ["N", 0.3333, 0.5, 0.4865], ["N", 0.5, 0.8333, 0.4865], ["N", 0.5, 0.3333, 0.4865], ["N", 0.6667, 0.6667, 0.4865], ["N", 0.8333, 1.0, 0.4865], ["N", 0.6667, 0.1667, 0.4865], ["N", 0.8333, 0.5, 0.4865], ["N", 0.0, 0.8333, 0.4865], ["N", 1.0, 0.3333, 0.4865], ["Ga", 0.1667, 0.6667, 0.4437], ["Ga", 0.3333, 1.0, 0.4437], ["Ga", 0.1667, 0.1667, 0.4437], ["Ga", 0.3333, 0.5, 0.4437], ["Ga", 0.5, 0.8333, 0.4437], ["Ga", 0.5, 0.3333, 0.4437], ["Ga", 0.6667, 0.6667, 0.4437], ["Ga", 0.8333, 1.0, 0.4437], ["Ga", 0.6667, 0.1667, 0.4437], ["Ga", 0.8333, 0.5, 0.4437], ["Ga", 0.0, 0.8333, 0.4437], ["Ga", 1.0, 0.3333, 0.4437], ["N", 0.0, 0.5, 0.4296], ["N", 0.1667, 0.8333, 0.4296], ["N", 0.0, 0.0, 0.4296], ["N", 0.1667, 0.3333, 0.4296], ["N", 0.3333, 0.6667, 0.4296], ["N", 0.3333, 0.1667, 0.4296], ["N", 0.5, 0.5, 0.4296], ["N", 0.6667, 0.8333, 0.4296], ["N", 0.5, 0.0, 0.4296], ["N", 0.6667, 0.3333, 0.4296], ["N", 0.8333, 0.6667, 0.4296], ["N", 0.8333, 0.1667, 0.4296], ["Ga", 0.0, 0.5, 0.3868], ["Ga", 0.1667, 0.8333, 0.3868], ["Ga", 0.0, 0.0, 0.3868], ["Ga", 0.1667, 0.3333, 0.3868], ["Ga", 0.3333, 0.6667, 0.3868], ["Ga", 0.3333, 0.1667, 0.3868], ["Ga", 0.5, 0.5, 0.3868], ["Ga", 0.6667, 0.8333, 0.3868], ["Ga", 0.5, 0.0, 0.3868], ["Ga", 0.6667, 0.3333, 0.3868], ["Ga", 0.8333, 0.6667, 0.3868], ["Ga", 0.8333, 0.1667, 0.3868], ["N", 0.1667, 0.6667, 0.3728], ["N", 0.3333, 1.0, 0.3728], ["N", 0.1667, 0.1667, 0.3728], ["N", 0.3333, 0.5, 0.3728], ["N", 0.5, 0.8333, 0.3728], ["N", 0.5, 0.3333, 0.3728], ["N", 0.6667, 0.6667, 0.3728], ["N", 0.8333, 1.0, 0.3728], ["N", 0.6667, 0.1667, 0.3728], ["N", 0.8333, 0.5, 0.3728], ["N", 0.0, 0.8333, 0.3728], ["N", 1.0, 0.3333, 0.3728], ["H", 0.3333, 1.0, 0.3505], ["H", 0.1667, 0.1667, 0.3505], ["H", 0.3333, 0.5, 0.3505], ["H", 0.5, 0.8333, 0.3505], ["H", 0.6667, 0.6667, 0.3505], ["H", 0.6667, 0.1667, 0.3505], ["H", 0.8333, 0.5, 0.3505], ["H", 0.0, 0.8333, 0.3505], ["H", 1.0, 0.3333, 0.3505], ["Ga", 0.0097, 0.5062, 0.0018], ["Ga", 0.1702, 0.8342, 0.0003], ["Ga", 0.9992, 0.9966, 0.0004], ["Ga", 0.165, 0.3282, 0.9985], ["Ga", 0.3401, 0.67, 0.0018], ["Ga", 0.3388, 0.1758, 0.9991], ["Ga", 0.5022, 0.4969, 0.9993], ["Ga", 0.6681, 0.8324, 0.0023], ["Ga", 0.5043, 0.0009, 0.0021], ["Ga", 0.6793, 0.3302, 0.9991], ["Ga", 0.8352, 0.6675, 0.9995], ["Ga", 0.834, 0.1582, 0.0023], ["N", 0.1744, 0.6719, 0.0161], ["N", 0.3363, 0.0054, 0.0127], ["N", 0.1678, 0.1642, 0.0138], ["N", 0.3337, 0.4967, 0.0127], ["N", 0.5044, 0.8351, 0.0158], ["N", 0.5108, 0.3346, 0.013], ["N", 0.667, 0.6636, 0.0145], ["N", 0.835, 0.9951, 0.0164], ["N", 0.6704, 0.1651, 0.0156], ["N", 0.8386, 0.5022, 0.0132], ["N", 0.0027, 0.8309, 0.0138], ["N", 0.0004, 0.3317, 0.0136], ["Ga", 0.1678, 0.6678, 0.0577], ["Ga", 0.3333, 0.0009, 0.0563], ["Ga", 0.1667, 0.1662, 0.0565], ["Ga", 0.3333, 0.4992, 0.0563], ["Ga", 0.5007, 0.8336, 0.0578], ["Ga", 0.5018, 0.3335, 0.0562], ["Ga", 0.6667, 0.666, 0.0569], ["Ga", 0.8336, 0.9992, 0.058], ["Ga", 0.6672, 0.167, 0.0576], ["Ga", 0.8337, 0.5004, 0.0565], ["Ga", 0.0002, 0.8329, 0.0566], ["Ga", 0.0004, 0.3331, 0.0566], ["N", 0.0, 0.5, 0.0709], ["N", 0.1667, 0.8333, 0.0709], ["N", 0.0, 0.0, 0.0709], ["N", 0.1667, 0.3333, 0.0709], ["N", 0.3333, 0.6667, 0.0709], ["N", 0.3333, 0.1667, 0.0709], ["N", 0.5, 0.5, 0.0709], ["N", 0.6667, 0.8333, 0.0709], ["N", 0.5, 0.0, 0.0709], ["N", 0.6667, 0.3333, 0.0709], ["N", 0.8333, 0.6667, 0.0709], ["N", 0.8333, 0.1667, 0.0709], ["Ga", 0.0, 0.5, 0.1137], ["Ga", 0.1667, 0.8333, 0.1137], ["Ga", 0.0, 0.0, 0.1137], ["Ga", 0.1667, 0.3333, 0.1137], ["Ga", 0.3333, 0.6667, 0.1137], ["Ga", 0.3333, 0.1667, 0.1137], ["Ga", 0.5, 0.5, 0.1137], ["Ga", 0.6667, 0.8333, 0.1137], ["Ga", 0.5, 0.0, 0.1137], ["Ga", 0.6667, 0.3333, 0.1137], ["Ga", 0.8333, 0.6667, 0.1137], ["Ga", 0.8333, 0.1667, 0.1137], ["N", 0.1667, 0.6667, 0.1277], ["N", 0.3333, 1.0, 0.1277], ["N", 0.1667, 0.1667, 0.1277], ["N", 0.3333, 0.5, 0.1277], ["N", 0.5, 0.8333, 0.1277], ["N", 0.5, 0.3333, 0.1277], ["N", 0.6667, 0.6667, 0.1277], ["N", 0.8333, 1.0, 0.1277], ["N", 0.6667, 0.1667, 0.1277], ["N", 0.8333, 0.5, 0.1277], ["N", 0.0, 0.8333, 0.1277], ["N", 1.0, 0.3333, 0.1277], ["Ga", 0.1667, 0.6667, 0.1706], ["Ga", 0.3333, 1.0, 0.1706], ["Ga", 0.1667, 0.1667, 0.1706], ["Ga", 0.3333, 0.5, 0.1706], ["Ga", 0.5, 0.8333, 0.1706], ["Ga", 0.5, 0.3333, 0.1706], ["Ga", 0.6667, 0.6667, 0.1706], ["Ga", 0.8333, 1.0, 0.1706], ["Ga", 0.6667, 0.1667, 0.1706], ["Ga", 0.8333, 0.5, 0.1706], ["Ga", 0.0, 0.8333, 0.1706], ["Ga", 1.0, 0.3333, 0.1706], ["N", 0.0, 0.5, 0.1846], ["N", 0.1667, 0.8333, 0.1846], ["N", 0.0, 0.0, 0.1846], ["N", 0.1667, 0.3333, 0.1846], ["N", 0.3333, 0.6667, 0.1846], ["N", 0.3333, 0.1667, 0.1846], ["N", 0.5, 0.5, 0.1846], ["N", 0.6667, 0.8333, 0.1846], ["N", 0.5, 0.0, 0.1846], ["N", 0.6667, 0.3333, 0.1846], ["N", 0.8333, 0.6667, 0.1846], ["N", 0.8333, 0.1667, 0.1846], ["Ga", 0.0, 0.5, 0.2274], ["Ga", 0.1667, 0.8333, 0.2274], ["Ga", 0.0, 0.0, 0.2274], ["Ga", 0.1667, 0.3333, 0.2274], ["Ga", 0.3333, 0.6667, 0.2274], ["Ga", 0.3333, 0.1667, 0.2274], ["Ga", 0.5, 0.5, 0.2274], ["Ga", 0.6667, 0.8333, 0.2274], ["Ga", 0.5, 0.0, 0.2274], ["Ga", 0.6667, 0.3333, 0.2274], ["Ga", 0.8333, 0.6667, 0.2274], ["Ga", 0.8333, 0.1667, 0.2274], ["N", 0.1667, 0.6667, 0.2414], ["N", 0.3333, 1.0, 0.2414], ["N", 0.1667, 0.1667, 0.2414], ["N", 0.3333, 0.5, 0.2414], ["N", 0.5, 0.8333, 0.2414], ["N", 0.5, 0.3333, 0.2414], ["N", 0.6667, 0.6667, 0.2414], ["N", 0.8333, 1.0, 0.2414], ["N", 0.6667, 0.1667, 0.2414], ["N", 0.8333, 0.5, 0.2414], ["N", 0.0, 0.8333, 0.2414], ["N", 1.0, 0.3333, 0.2414], ["H", 0.3333, 1.0, 0.2638], ["H", 0.1667, 0.1667, 0.2638], ["H", 0.3333, 0.5, 0.2638], ["H", 0.5, 0.8333, 0.2638], ["H", 0.6667, 0.6667, 0.2638], ["H", 0.6667, 0.1667, 0.2638], ["H", 0.8333, 0.5, 0.2638], ["H", 0.0, 0.8333, 0.2638], ["H", 1.0, 0.3333, 0.2638], ["O", 0.7966, 0.6426, 0.742], ["Be", 0.2247, 0.2374, 0.9402], ["La", 0.7205, 0.4328, 0.7745], ["O", 0.0989, 0.9802, 0.8], ["O", 0.5651, 0.2324, 0.7472], ["O", 0.6155, 0.2379, 0.8212], ["O", 0.3048, 0.4522, 0.8063], ["Be", 0.3015, 0.8867, 0.6713], ["O", 0.4997, 0.1104, 0.8861], ["La", 0.8626, 0.8448, 0.7707], ["O", 0.1373, 0.4789, 0.7112], ["Be", 0.0313, 0.8168, 0.8817], ["Be", 0.7937, 0.0612, 0.8989], ["Be", 0.743, 0.3396, 0.8412], ["Be", 0.6293, 0.1517, 0.7329], ["Be", 0.683, 0.1309, 0.9496], ["Be", 0.2086, 0.8145, 0.75], ["Be", 0.8842, 0.5065, 0.6832], ["Be", 0.2113, 0.5354, 0.7982], ["Be", 0.189, 0.4078, 0.6863], ["O", 0.6465, 0.8146, 0.7446], ["O", 0.8965, 0.323, 0.7464], ["Be", 0.5702, 0.7559, 0.8077], ["Be", 0.8917, 0.6318, 0.8381], ["O", 0.2368, 0.7219, 0.6807], ["O", 0.729, 0.3708, 0.8742], ["Be", 0.0843, 0.7077, 0.6713], ["Be", 0.1957, 0.3949, 0.8322], ["O", 0.6551, 0.283, 0.6532], ["Be", 0.1711, 0.5338, 0.8795], ["Be", 0.1476, 0.0246, 0.6671], ["O", 0.2777, 0.6903, 0.8089], ["O", 0.7016, 0.1184, 0.9161], ["O", 0.2709, 0.6953, 0.8693], ["O", 0.1783, 0.8199, 0.9595], ["O", 0.8342, 0.9566, 0.9155], ["O", 0.3339, 0.3609, 0.9166], ["Be", 0.9755, 0.4586, 0.838], ["O", 0.419, 0.6624, 0.6522], ["O", 0.7974, 0.6607, 0.9592], ["Be", 0.6013, 0.7931, 0.8713], ["O", 0.3925, 0.5713, 0.7413], ["O", 0.0801, 0.4373, 0.8202], ["O", 0.8579, 0.4871, 0.8252], ["O", 0.8817, 0.7492, 0.8212], ["O", 0.3416, 0.4405, 0.6901], ["O", 0.6642, 0.8822, 0.6502], ["O", 0.6354, 0.1416, 0.6989], ["Be", 0.4836, 0.2588, 0.8216], ["O", 0.9744, 0.5788, 0.6525], ["O", 0.5718, 0.3374, 0.9213], ["O", 0.5381, 0.4977, 0.6529], ["Be", 0.9707, 0.3384, 0.7144], ["O", 0.6613, 0.8139, 0.961], ["Be", 0.4512, 0.4809, 0.7979], ["Be", 0.4617, 0.3727, 0.9373], ["O", 0.9457, 0.6587, 0.8692], ["O", 0.7326, 0.7726, 0.8695], ["O", 0.6526, 0.96, 0.8747], ["O", 0.298, 0.1477, 0.6544], ["Be", 0.2104, 0.9781, 0.7786], ["Be", 0.8346, 0.1839, 0.7627], ["La", 0.1489, 0.2238, 0.7775], ["O", 0.6244, 0.6566, 0.6983], ["O", 0.4323, 0.3542, 0.7335], ["O", 0.8217, 0.9339, 0.6936], ["La", 0.4854, 0.2788, 0.6847], ["Be", 0.5695, 0.0111, 0.8969], ["O", 0.9462, 0.9642, 0.9624], ["O", 0.3478, 0.2206, 0.9591], ["Be", 0.338, 0.4973, 0.907], ["O", 0.8098, 0.1113, 0.9628], ["Be", 0.6093, 0.9183, 0.7592], ["Be", 0.4205, 0.2257, 0.7488], ["O", 0.0013, 0.2191, 0.7021], ["Be", 0.7192, 0.3987, 0.9354], ["Be", 0.7159, 0.6006, 0.7133], ["O", 0.1176, 0.0379, 0.7001], ["O", 0.7283, 0.3041, 0.9604], ["O", 0.5254, 0.007, 0.9614], ["O", 0.3689, 0.958, 0.7025], ["O", 0.0024, 0.0433, 0.7447], ["O", 0.0042, 0.4557, 0.8745], ["Be", 0.3591, 0.7078, 0.9014], ["Be", 0.7867, 0.8005, 0.8378], ["O", 0.4915, 0.7259, 0.8405], ["La", 0.3205, 0.0168, 0.929], ["O", 0.8556, 0.5214, 0.9206], ["Be", 0.8771, 0.8694, 0.6675], ["Be", 0.8802, 0.6673, 0.931], ["O", 0.7315, 0.5062, 0.6905], ["O", 0.6827, 0.0748, 0.7542], ["Be", 0.778, 0.0023, 0.6678], ["Be", 0.4013, 0.5979, 0.8613], ["O", 0.518, 0.8567, 0.7876], ["Be", 0.1937, 0.6854, 0.9566], ["Be", 0.6834, 0.5982, 0.6695], ["Be", 0.8711, 0.5109, 0.8858], ["O", 0.8252, 0.1524, 0.6554], ["O", 0.2672, 0.1076, 0.7565], ["O", 0.4561, 0.9388, 0.654], ["Be", 0.2753, 0.838, 0.8691], ["O", 0.3485, 0.7196, 0.9627], ["Be", 0.5094, 0.8191, 0.6628], ["Be", 0.5982, 0.2746, 0.8926], ["Be", 0.7425, 0.2389, 0.674], ["O", 0.8124, 0.7219, 0.654], ["O", 0.9462, 0.1972, 0.8907], ["O", 0.2267, 0.5479, 0.9128], ["O", 0.2555, 0.7166, 0.7348], ["Be", 0.6568, 0.6666, 0.9563], ["O", 0.0003, 0.994, 0.6517], ["O", 0.0662, 0.5397, 0.9633], ["O", 0.3697, 0.1719, 0.8447], ["Be", 0.9666, 0.2682, 0.6713], ["Be", 0.5269, 0.6686, 0.757], ["Be", 0.9907, 0.9657, 0.9299], ["Be", 0.4508, 0.5579, 0.6696], ["O", 0.2609, 0.4568, 0.8635], ["Be", 0.2445, 0.5595, 0.74], ["Be", 0.9623, 0.6692, 0.7367], ["O", 0.4383, 0.8637, 0.9143], ["Be", 0.3543, 0.805, 0.7075], ["La", 0.6591, 0.04, 0.8247], ["O", 0.1418, 0.0891, 0.9215], ["O", 0.2921, 0.8979, 0.777], ["O", 0.1598, 0.8681, 0.6565], ["La", 0.1776, 0.1708, 0.8714], ["O", 0.0233, 0.9347, 0.8598], ["O", 0.8989, 0.1688, 0.7911], ["O", 0.0032, 0.6351, 0.7045], ["Be", 0.1435, 0.6246, 0.7065], ["Be", 0.4167, 0.0708, 0.8564], ["O", 0.3897, 0.9225, 0.8448], ["Be", 0.8339, 0.8427, 0.895], ["O", 0.7331, 0.8681, 0.8151], ["Be", 0.4676, 0.854, 0.9476], ["Be", 0.6518, 0.8119, 0.7079], ["Be", 0.3975, 0.4613, 0.7217], ["O", 0.941, 0.8083, 0.9124], ["Be", 0.9914, 0.0715, 0.7087], ["Be", 0.0236, 0.8993, 0.8274], ["O", 0.0824, 0.8422, 0.7446], ["Be", 0.3553, 0.7556, 0.8379], ["O", 0.4664, 0.6507, 0.8924], ["O", 0.1985, 0.8882, 0.8878], ["O", 0.5261, 0.5154, 0.9585], ["O", 0.4931, 0.368, 0.7994], ["Be", 0.3572, 0.8169, 0.7893], ["Be", 0.9263, 0.2918, 0.8707], ["Be", 0.5156, 0.9952, 0.6894], ["O", 0.5618, 0.6323, 0.7879], ["O", 0.1394, 0.2937, 0.9589], ["O", 0.0923, 0.2286, 0.8301], ["O", 0.8512, 0.2582, 0.8411], ["Be", 0.0088, 0.4654, 0.7601], ["O", 0.8876, 0.3593, 0.687], ["O", 0.5212, 0.847, 0.6983], ["Be", 0.128, 0.0014, 0.732], ["O", 0.1152, 0.3584, 0.6554], ["Be", 0.9715, 0.2617, 0.8187], ["Be", 0.807, 0.9623, 0.951], ["O", 0.9623, 0.5721, 0.7629], ["O", 0.1513, 0.4793, 0.767], ["La", 0.9873, 0.3445, 0.9343]]}, "structure_after_r2scan": {"lattice_angstrom": [[9.567, 5.524, 0.0], [-9.567, 5.524, 0.0], [0.0, 0.0, 45.679]], "sites_fractional": [["Ga", 0.9947, 0.5108, 0.6165], ["Ga", 0.1647, 0.8382, 0.6148], ["Ga", 0.9996, 0.0011, 0.6116], ["Ga", 0.1562, 0.3366, 0.616], ["Ga", 0.3387, 0.6629, 0.615], ["Ga", 0.3265, 0.1668, 0.6142], ["Ga", 0.5032, 0.4998, 0.6126], ["Ga", 0.6641, 0.8361, 0.6116], ["Ga", 0.4932, 0.9941, 0.6139], ["Ga", 0.6642, 0.3277, 0.6139], ["Ga", 0.8327, 0.6733, 0.6156], ["Ga", 0.8284, 0.1645, 0.6128], ["N", 0.1709, 0.67, 0.6025], ["N", 0.3306, 0.0018, 0.6002], ["N", 0.1631, 0.1733, 0.6002], ["N", 0.3297, 0.4933, 0.6007], ["N", 0.4952, 0.8314, 0.5985], ["N", 0.4976, 0.3296, 0.6003], ["N", 0.6653, 0.6695, 0.5993], ["N", 0.8339, 0.0023, 0.5988], ["N", 0.6607, 0.1594, 0.5997], ["N", 0.8253, 0.5018, 0.6006], ["N", 0.9991, 0.8323, 0.5994], ["N", 0.9912, 0.3393, 0.601], ["Ga", 0.1676, 0.6671, 0.5586], ["Ga", 0.3331, 0.0001, 0.5576], ["Ga", 0.1668, 0.1687, 0.5576], ["Ga", 0.3324, 0.4988, 0.5578], ["Ga", 0.4989, 0.833, 0.5568], ["Ga", 0.4998, 0.3324, 0.5576], ["Ga", 0.6671, 0.6671, 0.5571], ["Ga", 0.8335, 0.0005, 0.5566], ["Ga", 0.6656, 0.1653, 0.5572], ["Ga", 0.8323, 0.5005, 0.558], ["Ga", 0.9997, 0.8322, 0.5571], ["Ga", 0.9991, 0.3348, 0.558], ["N", 0.0, 0.5, 0.5434], ["N", 0.1667, 0.8333, 0.5434], ["N", 0.0, 0.0, 0.5434], ["N", 0.1667, 0.3333, 0.5434], ["N", 0.3333, 0.6667, 0.5434], ["N", 0.3333, 0.1667, 0.5434], ["N", 0.5, 0.5, 0.5434], ["N", 0.6667, 0.8333, 0.5434], ["N", 0.5, 0.0, 0.5434], ["N", 0.6667, 0.3333, 0.5434], ["N", 0.8333, 0.6667, 0.5434], ["N", 0.8333, 0.1667, 0.5434], ["Ga", 0.0, 0.5, 0.5005], ["Ga", 0.1667, 0.8333, 0.5005], ["Ga", 0.0, 0.0, 0.5005], ["Ga", 0.1667, 0.3333, 0.5005], ["Ga", 0.3333, 0.6667, 0.5005], ["Ga", 0.3333, 0.1667, 0.5005], ["Ga", 0.5, 0.5, 0.5005], ["Ga", 0.6667, 0.8333, 0.5005], ["Ga", 0.5, 0.0, 0.5005], ["Ga", 0.6667, 0.3333, 0.5005], ["Ga", 0.8333, 0.6667, 0.5005], ["Ga", 0.8333, 0.1667, 0.5005], ["N", 0.1667, 0.6667, 0.4865], ["N", 0.3333, 1.0, 0.4865], ["N", 0.1667, 0.1667, 0.4865], ["N", 0.3333, 0.5, 0.4865], ["N", 0.5, 0.8333, 0.4865], ["N", 0.5, 0.3333, 0.4865], ["N", 0.6667, 0.6667, 0.4865], ["N", 0.8333, 1.0, 0.4865], ["N", 0.6667, 0.1667, 0.4865], ["N", 0.8333, 0.5, 0.4865], ["N", 0.0, 0.8333, 0.4865], ["N", 1.0, 0.3333, 0.4865], ["Ga", 0.1667, 0.6667, 0.4437], ["Ga", 0.3333, 1.0, 0.4437], ["Ga", 0.1667, 0.1667, 0.4437], ["Ga", 0.3333, 0.5, 0.4437], ["Ga", 0.5, 0.8333, 0.4437], ["Ga", 0.5, 0.3333, 0.4437], ["Ga", 0.6667, 0.6667, 0.4437], ["Ga", 0.8333, 1.0, 0.4437], ["Ga", 0.6667, 0.1667, 0.4437], ["Ga", 0.8333, 0.5, 0.4437], ["Ga", 0.0, 0.8333, 0.4437], ["Ga", 1.0, 0.3333, 0.4437], ["N", 0.0, 0.5, 0.4296], ["N", 0.1667, 0.8333, 0.4296], ["N", 0.0, 0.0, 0.4296], ["N", 0.1667, 0.3333, 0.4296], ["N", 0.3333, 0.6667, 0.4296], ["N", 0.3333, 0.1667, 0.4296], ["N", 0.5, 0.5, 0.4296], ["N", 0.6667, 0.8333, 0.4296], ["N", 0.5, 0.0, 0.4296], ["N", 0.6667, 0.3333, 0.4296], ["N", 0.8333, 0.6667, 0.4296], ["N", 0.8333, 0.1667, 0.4296], ["Ga", 0.0, 0.5, 0.3868], ["Ga", 0.1667, 0.8333, 0.3868], ["Ga", 0.0, 0.0, 0.3868], ["Ga", 0.1667, 0.3333, 0.3868], ["Ga", 0.3333, 0.6667, 0.3868], ["Ga", 0.3333, 0.1667, 0.3868], ["Ga", 0.5, 0.5, 0.3868], ["Ga", 0.6667, 0.8333, 0.3868], ["Ga", 0.5, 0.0, 0.3868], ["Ga", 0.6667, 0.3333, 0.3868], ["Ga", 0.8333, 0.6667, 0.3868], ["Ga", 0.8333, 0.1667, 0.3868], ["N", 0.1667, 0.6667, 0.3728], ["N", 0.3333, 1.0, 0.3728], ["N", 0.1667, 0.1667, 0.3728], ["N", 0.3333, 0.5, 0.3728], ["N", 0.5, 0.8333, 0.3728], ["N", 0.5, 0.3333, 0.3728], ["N", 0.6667, 0.6667, 0.3728], ["N", 0.8333, 1.0, 0.3728], ["N", 0.6667, 0.1667, 0.3728], ["N", 0.8333, 0.5, 0.3728], ["N", 0.0, 0.8333, 0.3728], ["N", 1.0, 0.3333, 0.3728], ["H", 0.3333, 1.0, 0.3505], ["H", 0.1667, 0.1667, 0.3505], ["H", 0.3333, 0.5, 0.3505], ["H", 0.5, 0.8333, 0.3505], ["H", 0.6667, 0.6667, 0.3505], ["H", 0.6667, 0.1667, 0.3505], ["H", 0.8333, 0.5, 0.3505], ["H", 0.0, 0.8333, 0.3505], ["H", 1.0, 0.3333, 0.3505], ["Ga", 0.0098, 0.5068, 0.0017], ["Ga", 0.1704, 0.8349, 1.0], ["Ga", 0.9995, 0.9973, 0.0002], ["Ga", 0.1653, 0.3287, 0.9983], ["Ga", 0.3405, 0.6707, 0.0014], ["Ga", 0.3388, 0.1768, 0.999], ["Ga", 0.5028, 0.4975, 0.9991], ["Ga", 0.6686, 0.8328, 0.0022], ["Ga", 0.5043, 0.0015, 0.0019], ["Ga", 0.6796, 0.3306, 0.999], ["Ga", 0.8358, 0.6677, 0.9996], ["Ga", 0.8338, 0.1583, 0.0021], ["N", 0.1751, 0.6727, 0.0159], ["N", 0.3366, 0.0062, 0.0127], ["N", 0.1681, 0.1652, 0.0138], ["N", 0.3344, 0.4975, 0.0125], ["N", 0.5048, 0.8358, 0.0155], ["N", 0.5112, 0.3354, 0.0129], ["N", 0.6677, 0.6642, 0.0145], ["N", 0.8354, 0.9956, 0.0163], ["N", 0.6706, 0.1655, 0.0155], ["N", 0.8389, 0.5024, 0.0133], ["N", 0.0031, 0.8318, 0.0137], ["N", 0.0007, 0.3322, 0.0134], ["Ga", 0.1679, 0.668, 0.0576], ["Ga", 0.3333, 0.0011, 0.0563], ["Ga", 0.1666, 0.1663, 0.0565], ["Ga", 0.3332, 0.4992, 0.0561], ["Ga", 0.5007, 0.8337, 0.0576], ["Ga", 0.5019, 0.3337, 0.0562], ["Ga", 0.6667, 0.6661, 0.0569], ["Ga", 0.8336, 0.9993, 0.0579], ["Ga", 0.6672, 0.1669, 0.0575], ["Ga", 0.8336, 0.5004, 0.0565], ["Ga", 0.0002, 0.833, 0.0566], ["Ga", 0.0004, 0.3331, 0.0565], ["N", 0.0, 0.5, 0.0709], ["N", 0.1667, 0.8333, 0.0709], ["N", 0.0, 0.0, 0.0709], ["N", 0.1667, 0.3333, 0.0709], ["N", 0.3333, 0.6667, 0.0709], ["N", 0.3333, 0.1667, 0.0709], ["N", 0.5, 0.5, 0.0709], ["N", 0.6667, 0.8333, 0.0709], ["N", 0.5, 0.0, 0.0709], ["N", 0.6667, 0.3333, 0.0709], ["N", 0.8333, 0.6667, 0.0709], ["N", 0.8333, 0.1667, 0.0709], ["Ga", 0.0, 0.5, 0.1137], ["Ga", 0.1667, 0.8333, 0.1137], ["Ga", 0.0, 0.0, 0.1137], ["Ga", 0.1667, 0.3333, 0.1137], ["Ga", 0.3333, 0.6667, 0.1137], ["Ga", 0.3333, 0.1667, 0.1137], ["Ga", 0.5, 0.5, 0.1137], ["Ga", 0.6667, 0.8333, 0.1137], ["Ga", 0.5, 0.0, 0.1137], ["Ga", 0.6667, 0.3333, 0.1137], ["Ga", 0.8333, 0.6667, 0.1137], ["Ga", 0.8333, 0.1667, 0.1137], ["N", 0.1667, 0.6667, 0.1277], ["N", 0.3333, 1.0, 0.1277], ["N", 0.1667, 0.1667, 0.1277], ["N", 0.3333, 0.5, 0.1277], ["N", 0.5, 0.8333, 0.1277], ["N", 0.5, 0.3333, 0.1277], ["N", 0.6667, 0.6667, 0.1277], ["N", 0.8333, 1.0, 0.1277], ["N", 0.6667, 0.1667, 0.1277], ["N", 0.8333, 0.5, 0.1277], ["N", 0.0, 0.8333, 0.1277], ["N", 1.0, 0.3333, 0.1277], ["Ga", 0.1667, 0.6667, 0.1706], ["Ga", 0.3333, 1.0, 0.1706], ["Ga", 0.1667, 0.1667, 0.1706], ["Ga", 0.3333, 0.5, 0.1706], ["Ga", 0.5, 0.8333, 0.1706], ["Ga", 0.5, 0.3333, 0.1706], ["Ga", 0.6667, 0.6667, 0.1706], ["Ga", 0.8333, 1.0, 0.1706], ["Ga", 0.6667, 0.1667, 0.1706], ["Ga", 0.8333, 0.5, 0.1706], ["Ga", 0.0, 0.8333, 0.1706], ["Ga", 1.0, 0.3333, 0.1706], ["N", 0.0, 0.5, 0.1846], ["N", 0.1667, 0.8333, 0.1846], ["N", 0.0, 0.0, 0.1846], ["N", 0.1667, 0.3333, 0.1846], ["N", 0.3333, 0.6667, 0.1846], ["N", 0.3333, 0.1667, 0.1846], ["N", 0.5, 0.5, 0.1846], ["N", 0.6667, 0.8333, 0.1846], ["N", 0.5, 0.0, 0.1846], ["N", 0.6667, 0.3333, 0.1846], ["N", 0.8333, 0.6667, 0.1846], ["N", 0.8333, 0.1667, 0.1846], ["Ga", 0.0, 0.5, 0.2274], ["Ga", 0.1667, 0.8333, 0.2274], ["Ga", 0.0, 0.0, 0.2274], ["Ga", 0.1667, 0.3333, 0.2274], ["Ga", 0.3333, 0.6667, 0.2274], ["Ga", 0.3333, 0.1667, 0.2274], ["Ga", 0.5, 0.5, 0.2274], ["Ga", 0.6667, 0.8333, 0.2274], ["Ga", 0.5, 0.0, 0.2274], ["Ga", 0.6667, 0.3333, 0.2274], ["Ga", 0.8333, 0.6667, 0.2274], ["Ga", 0.8333, 0.1667, 0.2274], ["N", 0.1667, 0.6667, 0.2414], ["N", 0.3333, 1.0, 0.2414], ["N", 0.1667, 0.1667, 0.2414], ["N", 0.3333, 0.5, 0.2414], ["N", 0.5, 0.8333, 0.2414], ["N", 0.5, 0.3333, 0.2414], ["N", 0.6667, 0.6667, 0.2414], ["N", 0.8333, 1.0, 0.2414], ["N", 0.6667, 0.1667, 0.2414], ["N", 0.8333, 0.5, 0.2414], ["N", 0.0, 0.8333, 0.2414], ["N", 1.0, 0.3333, 0.2414], ["H", 0.3333, 1.0, 0.2638], ["H", 0.1667, 0.1667, 0.2638], ["H", 0.3333, 0.5, 0.2638], ["H", 0.5, 0.8333, 0.2638], ["H", 0.6667, 0.6667, 0.2638], ["H", 0.6667, 0.1667, 0.2638], ["H", 0.8333, 0.5, 0.2638], ["H", 0.0, 0.8333, 0.2638], ["H", 1.0, 0.3333, 0.2638], ["O", 0.7995, 0.6453, 0.7424], ["Be", 0.2251, 0.2398, 0.9401], ["La", 0.7237, 0.4346, 0.7743], ["O", 0.0999, 0.9835, 0.7998], ["O", 0.5649, 0.235, 0.7459], ["O", 0.6162, 0.24, 0.821], ["O", 0.3049, 0.4534, 0.8056], ["Be", 0.3012, 0.888, 0.671], ["O", 0.5002, 0.1122, 0.8856], ["La", 0.8638, 0.8477, 0.7708], ["O", 0.1364, 0.4824, 0.7113], ["Be", 0.032, 0.8201, 0.8814], ["Be", 0.7924, 0.0622, 0.8988], ["Be", 0.7426, 0.3425, 0.8409], ["Be", 0.6286, 0.1523, 0.7322], ["Be", 0.682, 0.131, 0.9494], ["Be", 0.2104, 0.82, 0.7499], ["Be", 0.8837, 0.5101, 0.6827], ["Be", 0.2112, 0.5381, 0.7978], ["Be", 0.1759, 0.3889, 0.6877], ["O", 0.6473, 0.819, 0.7446], ["O", 0.8985, 0.3233, 0.7454], ["Be", 0.5713, 0.7578, 0.808], ["Be", 0.8941, 0.6346, 0.8377], ["O", 0.236, 0.7237, 0.6805], ["O", 0.7289, 0.3739, 0.8739], ["Be", 0.0848, 0.7099, 0.6708], ["Be", 0.1955, 0.3968, 0.8316], ["O", 0.6549, 0.2847, 0.6529], ["Be", 0.1716, 0.5332, 0.8791], ["Be", 0.1499, 0.0287, 0.667], ["O", 0.278, 0.6927, 0.8088], ["O", 0.7002, 0.1202, 0.9159], ["O", 0.2703, 0.6965, 0.8692], ["O", 0.1797, 0.8216, 0.9591], ["O", 0.8339, 0.9586, 0.9155], ["O", 0.3362, 0.365, 0.917], ["Be", 0.9743, 0.4572, 0.8376], ["O", 0.4143, 0.6616, 0.6518], ["O", 0.8004, 0.6622, 0.9594], ["Be", 0.6019, 0.7949, 0.8714], ["O", 0.3948, 0.5778, 0.7403], ["O", 0.0795, 0.4387, 0.8194], ["O", 0.8584, 0.4893, 0.825], ["O", 0.8832, 0.7518, 0.821], ["O", 0.335, 0.4343, 0.6902], ["O", 0.6624, 0.8839, 0.6501], ["O", 0.6371, 0.1414, 0.6983], ["Be", 0.485, 0.2619, 0.8215], ["O", 0.974, 0.5819, 0.652], ["O", 0.5712, 0.3383, 0.9209], ["O", 0.534, 0.5009, 0.6531], ["Be", 0.9727, 0.3449, 0.7138], ["O", 0.6655, 0.8144, 0.9611], ["Be", 0.4532, 0.4844, 0.7979], ["Be", 0.4632, 0.3746, 0.9373], ["O", 0.9465, 0.6615, 0.8689], ["O", 0.7322, 0.773, 0.8697], ["O", 0.6523, 0.961, 0.8748], ["O", 0.3009, 0.1504, 0.6542], ["Be", 0.2148, 0.9853, 0.7791], ["Be", 0.8339, 0.1852, 0.7622], ["La", 0.1503, 0.2291, 0.7769], ["O", 0.6327, 0.6635, 0.6992], ["O", 0.4348, 0.3609, 0.734], ["O", 0.8258, 0.9428, 0.6931], ["La", 0.4869, 0.2818, 0.6851], ["Be", 0.5687, 0.0127, 0.8966], ["O", 0.9497, 0.969, 0.9621], ["O", 0.3471, 0.2213, 0.959], ["Be", 0.3423, 0.5037, 0.9093], ["O", 0.8088, 0.1119, 0.9625], ["Be", 0.6092, 0.9213, 0.7594], ["Be", 0.422, 0.2312, 0.7489], ["O", 0.0158, 0.2314, 0.7006], ["Be", 0.7183, 0.4014, 0.9353], ["Be", 0.7194, 0.6038, 0.7137], ["O", 0.1202, 0.0425, 0.7], ["O", 0.7265, 0.3052, 0.9601], ["O", 0.5239, 0.008, 0.9611], ["O", 0.3695, 0.9604, 0.7021], ["O", 0.0024, 0.0482, 0.7442], ["O", 0.0054, 0.457, 0.8742], ["Be", 0.3577, 0.7093, 0.901], ["Be", 0.7894, 0.8038, 0.8382], ["O", 0.4915, 0.7259, 0.8407], ["La", 0.3207, 0.0199, 0.9286], ["O", 0.8545, 0.5236, 0.9203], ["Be", 0.8787, 0.8735, 0.6675], ["Be", 0.8836, 0.6706, 0.9311], ["O", 0.7308, 0.5081, 0.6903], ["O", 0.6817, 0.0772, 0.7538], ["Be", 0.7755, 0.0044, 0.6676], ["Be", 0.4027, 0.5965, 0.8614], ["O", 0.5185, 0.8594, 0.7878], ["Be", 0.1929, 0.6859, 0.9565], ["Be", 0.6801, 0.6041, 0.6701], ["Be", 0.8697, 0.5146, 0.8857], ["O", 0.8255, 0.1546, 0.655], ["O", 0.2684, 0.1115, 0.7562], ["O", 0.4549, 0.9392, 0.6537], ["Be", 0.2745, 0.8388, 0.8687], ["O", 0.3476, 0.7194, 0.9622], ["Be", 0.5073, 0.8179, 0.6627], ["Be", 0.5988, 0.276, 0.8923], ["Be", 0.7419, 0.2403, 0.6736], ["O", 0.8102, 0.7254, 0.6538], ["O", 0.9445, 0.1982, 0.8905], ["O", 0.2265, 0.549, 0.9127], ["O", 0.2554, 0.7207, 0.7346], ["Be", 0.6604, 0.6683, 0.9566], ["O", 0.003, 0.9957, 0.6514], ["O", 0.0643, 0.5415, 0.9631], ["O", 0.3699, 0.1738, 0.8443], ["Be", 0.9665, 0.2736, 0.6699], ["Be", 0.5281, 0.6723, 0.7568], ["Be", 0.9927, 0.9697, 0.9296], ["Be", 0.4316, 0.5466, 0.6676], ["O", 0.2597, 0.4585, 0.8626], ["Be", 0.246, 0.5641, 0.7396], ["Be", 0.9643, 0.6723, 0.7367], ["O", 0.4363, 0.8652, 0.9138], ["Be", 0.3539, 0.8073, 0.7074], ["La", 0.6598, 0.0429, 0.8244], ["O", 0.1426, 0.093, 0.9209], ["O", 0.2943, 0.9033, 0.7769], ["O", 0.1605, 0.8698, 0.6561], ["La", 0.1779, 0.1748, 0.8707], ["O", 0.0226, 0.9373, 0.8594], ["O", 0.8969, 0.1716, 0.7908], ["O", 0.0025, 0.6376, 0.7042], ["Be", 0.143, 0.6272, 0.7063], ["Be", 0.4149, 0.0713, 0.8561], ["O", 0.3893, 0.9235, 0.8443], ["Be", 0.8322, 0.8429, 0.8954], ["O", 0.734, 0.8699, 0.8154], ["Be", 0.4621, 0.8559, 0.9472], ["Be", 0.6507, 0.8135, 0.7084], ["Be", 0.3986, 0.4654, 0.7214], ["O", 0.9422, 0.8111, 0.9123], ["Be", 0.9944, 0.0766, 0.7081], ["Be", 0.025, 0.9019, 0.8272], ["O", 0.083, 0.8448, 0.744], ["Be", 0.3556, 0.7552, 0.8379], ["O", 0.4657, 0.6516, 0.8927], ["O", 0.1997, 0.8922, 0.8872], ["O", 0.5294, 0.5171, 0.9584], ["O", 0.4957, 0.3719, 0.7995], ["Be", 0.3582, 0.8216, 0.7897], ["Be", 0.9261, 0.2939, 0.8706], ["Be", 0.5156, 0.9961, 0.689], ["O", 0.5617, 0.6357, 0.7877], ["O", 0.1397, 0.2962, 0.9586], ["O", 0.0911, 0.2301, 0.8295], ["O", 0.8524, 0.2624, 0.8409], ["Be", 0.0105, 0.4656, 0.7595], ["O", 0.8876, 0.3613, 0.6863], ["O", 0.5203, 0.8478, 0.698], ["Be", 0.1283, 0.0044, 0.732], ["O", 0.1151, 0.3617, 0.6545], ["Be", 0.9711, 0.2633, 0.8183], ["Be", 0.8079, 0.9633, 0.951], ["O", 0.9641, 0.5722, 0.7623], ["O", 0.1533, 0.4814, 0.7666], ["La", 0.9853, 0.3462, 0.9341]]}, "definitions": "The barrier for holes is the channel's valence edge less the insulator's, and that for electrons is the insulator's conduction edge less the channel's. By our own rule, the glass's valence edge passes over one filled level for every 20 anions, which in oxides usually puts it 0.2 to 0.7 eV under the highest, and with nitrogen can put it further. Its conduction edge passes over up to as many empty levels that are spread over fewer than ten atoms.", "run_times": ["r²SCAN and HSE06 on the channel's crystal (4 atoms): 11 s on 16 vCPUs (Intel Xeon).", "melt, quench and vibrations of the glass with PET-MAD, 6 runs (133 atoms): 3,466 to 3,728 s each on 4 vCPUs (AMD EPYC).", "r²SCAN relaxation of the glass in the DFT code, 6 runs (133 atoms): 137 to 280 s each on 16 vCPUs (Intel Xeon).", "levels of the glass in the DFT code, once with HSE06 and twice with dielectric-dependent PBE0, 6 runs (133 atoms): 236 to 399 s each on 16 vCPUs (Intel Xeon).", "melt and quench of the insulator on the channel with PET-MAD, 10 runs (333 atoms): 1,133 to 2,288 s each on 16 vCPUs (AMD EPYC, Intel Xeon).", "r²SCAN relaxation of the stack in the DFT code, 10 runs (423 atoms): 355 to 761 s each on 16 vCPUs (Intel Xeon)."]}